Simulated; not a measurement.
{"formula": "KZn2(BO3)Cl2", "space_group": "R32", "property": "point defect", "of": {"defect": "Li on Zn's site"}, "method": {"name": "DD-RSH-CAM supercell at one k-point, with the atoms held where r²SCAN left them after a search in PBEsol, and corrected for its size", "program": "VASP 6.6.1, with our DFT code for the band gap and the permittivities, and pydefect 0.10.1 for the correction", "known_error": "Four deep acceptors' levels were 0.4 to 1.2 eV deeper than measured."}, "notes": ["Charges from +1 to −1 were calculated, in a supercell of 54 atoms whose images lie 9.9 Å apart. There, at one mean-value k-point, away from Γ, VASP relaxed nine defect structures with PBEsol, and then, with r²SCAN, the best at each charge that the defect held. A relaxation stops, often at its first step in the second functional, once it is predicted to gain under 4 meV more in the first or 8 meV in the second, and that gain is counted. One that runs out of steps may have up to 50 meV left. The size correction (after Kumagai and Oba) uses a static permittivity of 4.6 to 5.6 by axis.", "Only the nearest neighbours are listed, so longer bonds may be left out.", "In our tests on nine oxides of Zn, Cd or main-group metals, DD-RSH-CAM's gap was always wider than the measured one, by 0.7 eV on average. So this gap may be too wide, and levels may lie nearer one edge or both than is given.", "The remaining notes are on the crystal's structure and ground state.", "The gap in r²SCAN is typically 20 to 30% too narrow, by our tests."], "caution": "Some of these results are doubtful; see the notes after them.", "values": {"host_band_gap_eV": 8.68, "stable_charges": [0, -1], "further_charges_may_be_stable": true, "transition_levels": [{"charges": "0/-1", "above_valence_band_eV": 2.96, "below_conduction_band_eV": 5.71}]}, "structure": {"cell": {"a": 4.948, "c": 26.383}, "sites": [["K", "3a", 0, 0, 0], ["Zn", "6c", 0, 0, 0.1944], ["B", "3b", 0, 0, 0.5], ["O", "9e", 0.2774, 0, 0.5], ["Cl", "6c", 0, 0, 0.2798]], "relaxed_in": "r²SCAN", "starting_structure": "a calculated one from the Materials Project"}, "ground_state": {"method": "r²SCAN", "program": "our DFT code", "energy_above_hull_meV_per_atom": 0, "magnetic_order": "none"}, "notes_on_the_results": {"notes": ["VASP then ran DD-RSH-CAM on three of the defect's structures and on the perfect cell, with the atoms held. Those are the states that were stable in r²SCAN or might become so, and the hybrid hasn't tested any other charge. The valence-band top is the perfect cell's highest level, moved by r²SCAN's step from its k-point to the true top, and the gap of 8.7 eV is DD-RSH-CAM's by our DFT code. DD-RSH-CAM's share of exact exchange falls from 100% at short range to 42% at long range, which is the inverse of the crystal's electronic permittivity, and is half way between at 0.4 Å.", "As the Fermi level rises through the gap, the defect's charge goes from 0 to −1. (0/−1) lies 2.96 eV above the valence-band top and 5.71 eV below the conduction-band bottom. No positive state was found to be stable in the gap (but no starting structure put a second hole into the first one's distortion).", "Counting from the valence-band top, the study from r²SCAN's energies, in HSE06's gap of 5.6 eV, has (0/−1) at 1.71 eV. That puts (0/−1) 3.88 eV below HSE06's conduction-band bottom. That study's energy at a charge of 0 isn't plain r²SCAN's, whose self-interaction tends to spread a carrier. The trapped hole's energy is taken from its orbital, as calculated in the same structure without that carrier.", "At a charge of −1, it has 3 O at 1.91 Å and 1 Cl at 2.36 Å, where Zn had 3 O at 1.95 Å and 1 Cl at 2.25 Å. At a charge of 0, with one unpaired electron and 94% of the atoms' spin on one Cl and one O, it has 3 O at 1.84 to 1.91 Å and 1 Cl at 2.42 Å, where Zn had 3 O at 1.95 Å and 1 Cl at 2.25 Å, and lies 0.4 Å off the site, and one Cl atom has moved 1.1 Å off its site.", "At a charge of 0, DD-RSH-CAM leaves a force of 0.9 eV/Å, net of any in the perfect cell, on an atom, so that state might gain up to some tenths of an eV by relaxing. With self-interaction taken out, the study in r²SCAN traps a hole 1.71 eV from the valence-band top, at a charge of 0. Methods can differ by half an eV or more on such a carrier, even on one structure."]}, "run_times": {"this_property": ["Our DFT code, r²SCAN DFPT permittivity and Born charges with their ground state (9 atoms, 50 k-points, further k-points of its own for the field's response): 7 s on 16 vCPUs (AMD EPYC).", "Our DFT code, RPA@r²SCAN dielectric matrix at one q-point with its ground state (9 atoms, 4 k-points, 778 empty bands, 150 eV screening cutoff): 8 s on 16 vCPUs (AMD EPYC).", "Our DFT code, DD-RSH-CAM single point (9 atoms, 32 k-points): 33 s on 16 vCPUs (Intel Xeon).", "Our DFT code, DD-RSH-CAM's screened stand-in single point with band energies (9 atoms, 32 k-points, bands at 1 k-point): 23 s on 16 vCPUs (AMD EPYC).", "Our DFT code, r²SCAN single point (9 atoms, 50 k-points): 5 s on 4 vCPUs (AMD EPYC).", "Our DFT code, HSE06 single point with band energies (9 atoms, 32 k-points, bands at 1 k-point): 23 s on 16 vCPUs (AMD EPYC).", "Our DFT code, r²SCAN single point with band energies (9 atoms, 108 k-points, bands at 4 k-points): 5 s on 4 vCPUs (AMD EPYC).", "Our DFT code, r²SCAN DFPT Γ-point phonons, permittivity and Born charges with their ground state (9 atoms, 50 k-points, further k-points of its own for the field's response): 16 s on 16 vCPUs (AMD EPYC).", "pydefect, finite-size charge corrections, 19 runs: 2 to 5 s each on 4 vCPUs, summing to 52 s.", "Its runs, timed or not, include those on the perfect crystal, and the semilocal search for the defect's structures."]}}